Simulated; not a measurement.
{"formula": "As2Te3", "space_group": "R-3m", "property": "core-level shift in X-ray photoemission", "of": {"line": "Te 3d", "reference": "NiTe₂, in space group 164"}, "method": {"name": "r²SCAN without spin–orbit coupling, with a core electron taken out of one atom in a supercell of 80 atoms, and the valence electrons relaxed (ΔSCF). Our own script subtracts the reference crystal's result", "program": "VASP 6.6.1, with our DFT code and pydefect 0.10.1 for a charged supercell's images", "known_error": "In our tests on 31 lines of mostly covalent crystals with a gap and no oxygen or halogen, it missed the measured shifts by 0.3 eV on average, usually too high, and by about 0.9 in diamond, AlN and ZnS, while in ionic oxides most shifts were about 1 eV too high."}, "notes": ["The hole leaves the supercell charged. The screening part includes a correction of +0.03 eV for its periodic images, with the electrons' permittivity of 30.8 to 58.6 that our DFT code gives in r²SCAN.", "Counted from the valence band's top, as the known error's measurements of such crystals are too, a shift tells as much of that top as of the atom's charge. Counted from the Fermi level, as most spectra are, the line would lie higher by up to that top's real distance from the conduction band. The top is r²SCAN's, whose error differs between kinds of state, so a small shift between two crystals with unlike tops may be the functional's.", "If the valence band's top is mainly of the p states of Te, spin–orbit coupling would raise it, and the shift with it, by tenths of an eV.", "The sites of Te are numbered as the structure lists them, and a value without a site is the mean over its atoms.", "A positive shift is a higher binding energy than the reference's. The initial-state part is from the level's depth in the ground state, and the screening part is positive where the hole is screened less well than in the reference. Satellites, vibrations and surfaces are left out.", "The level's depth is from the crystal's own cell, and the screening part from two runs of the supercell with the same settings, with the hole and without. There the hole's atom is a species of its own, and the others may have softer PAW files.", "The reference was calculated at its measured structure.", "The remaining notes are on the crystal's structure and ground state.", "A real form can lie above another if it is made at high pressure or temperature. DFT can also misrank two forms, as r²SCAN puts rutile above anatase, and hcp Co above bcc."], "caution": "The crystal's structure or ground state is in some doubt; see the notes after the results.", "structure": {"cell": {"a": 4.048, "c": 29.965}, "sites": [["As", "6c", 0, 0, 0.3949], ["Te", "3a", 0, 0, 0], ["Te", "6c", 0, 0, 0.2188]], "relaxed_in": "r²SCAN+rVV10", "starting_structure": "a calculated one from the Materials Project"}, "values": {"binding_energy_from_the_valence_band_top_eV": 572.4, "binding_energy_shift_eV": -0.22, "initial_state_part_eV": -0.36, "screening_part_eV": 0.15, "binding_energy_from_the_valence_band_top_by_site_eV": {"Te1": 572.29, "Te2": 572.46}, "binding_energy_shift_by_site_eV": {"Te1": -0.33, "Te2": -0.16}, "initial_state_part_by_site_eV": {"Te1": -0.57, "Te2": -0.26}, "screening_part_by_site_eV": {"Te1": 0.24, "Te2": 0.1}, "counted_from": "the valence band's top", "reference_counted_from": "the Fermi level"}, "ground_state": {"method": "r²SCAN+rVV10", "program": "our DFT code", "energy_above_hull_meV_per_atom": 17, "magnetic_order": "none"}, "notes_on_the_results": {"notes": ["The remaining notes are on the crystal's structure and ground state.", "The crystal lies 17 meV per atom above another structure of this formula, a measured one (COD 9017478) in space group C2/m, whose strongest bonds, judged by their lengths, form chains.", "In r²SCAN+rVV10, a gap as narrow as this crystal's is often half the real one, or less."]}, "run_times": {"this_property": ["Our DFT code, r²SCAN DFPT permittivity and Born charges with their ground state (5 atoms, 338 k-points, 800-point k-mesh for the density and further k-points of its own for the field's response): 1.8 min on 16 vCPUs (AMD EPYC).", "pydefect, image-charge correction: 2 s on 4 vCPUs (Intel Xeon).", "Its runs, timed or not, include those on its reference."]}}